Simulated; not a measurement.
{"film": "amorphous GeO₂", "guest": "W", "method": "Plane-wave PAW DFT in our DFT code, at Γ, in fixed periodic cells with one added atom of the guest. Many starts were proposed by a learned potential, and r²SCAN found every structure here, with a cutoff of 330 eV, coarse grids and a held total spin. Energies are single points at those structures, with a free spin and the program's search for lower electronic states, in r²SCAN, r²SCAN+rVV10 and PBEsol at 570 eV, and in HSE06 and DD-PBE0 at 510 eV. (The cutoffs are smooth, and the program's warnings quote their upper ends, 10% higher.) Another method may prefer another site, spin or path than r²SCAN's. DD-PBE0 is PBE0 with 1/ε∞ of exact exchange, here 0.4. A full shell with a wide gap was tested for a magnetic state only in r²SCAN. There is no spin–orbit coupling, and no thermal or zero-point term. A cell's highest filled and lowest empty Kohn–Sham levels are given where they lie at the guest, shifted for its images, which can put them outside the gap.", "cells": "The film is modelled by 6 periodic cells, with no surface, which were chosen from 11 for a low energy and a wide gap. First the learned potential PET-MAD-S 1.6 quenched them from the melt at a median rate of about 60 K/ps, with springs to keep hot anions from pairing. r²SCAN, in an earlier build of our DFT code, then aged each by keeping whichever of over 100 local disturbances lowered it, and r²SCAN+rVV10 relaxed it to zero stress. This record uses 2 of them.", "check_against_measurements": "We found no measured energy of solution or charge level to check these against. Ten ions' bonds in silica, two silicate glasses and As₂Se₃ were a mean of 3.7% from those in X-ray absorption, and mostly too long, which missed our mark of 3%. The measured ions have compensating charges nearby, which these lack, and six are in a glass of another composition.", "known_errors": "Cells scatter by a median 0.14 eV, and in 10 trials another seed's first search moved the stablest energy by a mean of 0.15 eV (each about 6% of a typical one), and at worst by 0.65 eV. In cells four times as large, 9 energies at charge +1 moved by a mean of 0.02 eV (about 1%), 16 at +2 by 0.10 eV (2%), and 10 at higher charges by 0.25 eV (5%), and at worst by 0.53 eV. About a tenth of charged sites have a potential that is centred away from the guest, and can be further off. VASP's r²SCAN, at the same structures, differed from 21 energies of solution by a mean of 0.04 eV (1.5%). A search twice as hard found a site over 0.1 eV lower for 16 of 81 charges, and ended that much higher for 3. Real films have rarer and deeper sites, and other defects, than a few small cells do, and their density may differ.", "film_alone": {"atoms_in_a_cell": {"Ge": 36, "O": 72}, "density_g_per_cm3": 3.45, "r²SCAN_permittivity_at_Γ_as_a_median_of_three_cells": {"static": 5.12, "optical": 2.5}, "gap_at_Γ_eV": {"r²SCAN": 4.08, "r²SCAN+rVV10": 4.04, "PBEsol": 3.39, "HSE06": 5.33, "DD-PBE0": 7.73}}, "definitions": "An energy of solution is that of moving one atom from its own crystal (bcc W, relaxed in each semilocal method on a dense mesh), or from the vacuum, to the lowest site found in a cell. Any electrons go to or from the middle of that method's gap. A real contact sets another Fermi level, and each eV higher adds the charge × 1 eV, so a negative energy needn't mean that the metal dissolves. A charge is the whole cell's, and needn't be the guest's oxidation state. Its images are corrected by Kumagai and Oba's scheme. Charges from 0 to +3 were tried. A learned potential relaxed over 100 starts in a cell, in its voids and its bonds, and at each charge r²SCAN relaxed the lowest few and some others. The guest replaces no atom, so a slow reaction with the film could end lower. A charge has values only if r²SCAN leaves no loose electron, hole or spin in the film in at least half of the cells, though the film's own bonds may take up or give a pair of electrons. A level under 0 or over the gap lies in a band. Two of the film's atoms count as bonded up to 0.33 Å over their covalent radii's sum, unless both are Si, Ge, B or P and they share two or more N, O or C neighbours. A bond is listed as broken or made only if their distance also changes by over 0.5 Å, and a metal's contacts with metals, Si or Ge aren't listed.", "stablest_charge_at_mid-gap": {"r²SCAN": "+2", "r²SCAN+rVV10": "+2", "PBEsol": "+2", "HSE06": "+2", "DD-PBE0": "+2"}, "its_mean_energy_of_solution_eV": {"from_its_crystal": {"r²SCAN": -1.35, "r²SCAN+rVV10": -1.35, "PBEsol": -1.55}, "from_the_free_atom": {"r²SCAN": -9.27, "r²SCAN+rVV10": -9.7, "PBEsol": -10.69, "HSE06": -9.05, "DD-PBE0": -8.56}}, "references'_moments_μB": {"the_free_atom": 6.0}, "mean_charge_levels_over_the_valence_edge_eV": {"r²SCAN": {"+3/+2": 0.48, "+2/0": 2.57}, "r²SCAN+rVV10": {"+3/+2": 0.51, "+2/0": 2.53}, "PBEsol": {"+3/+2": 0.22, "+2/0": 2.25}, "HSE06": {"+3/+2": 1.48, "+2/+1": 3.39, "+1/0": 3.76}, "DD-PBE0": {"+3/+2": 3.08, "+2/+1": 4.56, "+1/0": 5.49}}, "methods_agree_on": {"the_stablest_charge": true, "the_sign_from_its_crystal": true, "the_sign_from_the_free_atom": true}, "by_charge": {"0": {"mean_from_its_crystal_eV": {"r²SCAN": -0.3, "r²SCAN+rVV10": -0.33, "PBEsol": -0.43}, "mean_from_the_free_atom_eV": {"r²SCAN": -8.22, "r²SCAN+rVV10": -8.68, "PBEsol": -9.58, "HSE06": -7.23, "DD-PBE0": -6.24}, "r²SCAN_lowest_sites": {"cell 1": {"from_its_crystal_eV": -0.3, "film's_bonds_changed": {"broken": {"Ge–O": 7}, "made": {"Ge–Ge": 1, "Ge–O": 1}}, "neighbours_Å": "O 1.68, O 1.91, O 1.91, O 1.93, O 1.95, O 2.54", "guest's_Bader_charge_e": 3.09, "cell's_moment_μB": 0, "atoms_within_3.6_Å_of_the_guest_xyz": "O -0.34 0.66 -1.51; O 1.90 -0.22 0.00; O -0.23 -1.84 -0.48; O -1.70 -0.15 0.90; O 0.31 1.65 0.99; O 0.30 -1.03 2.31; Ge -1.35 -0.51 2.58; Ge 0.90 -3.10 -0.82; Ge 3.22 0.10 -1.09; Ge 1.31 2.55 2.07"}, "cell 2": {"from_its_crystal_eV": -0.29, "film's_bonds_changed": {"broken": {"Ge–O": 4}}, "neighbours_Å": "O 1.76, O 1.85, O 1.90, O 1.90, O 2.03, O 2.16", "guest's_Bader_charge_e": 3.12, "cell's_moment_μB": 0, "highest_filled_level": {"over_the_film's_valence_edge_eV": 1.55, "share_on_the_guest": 0.04}, "lowest_empty_level": {"over_the_film's_valence_edge_eV": 4.13, "share_on_the_guest": 0.54}, "atoms_within_3.6_Å_of_the_guest_xyz": "O -0.10 0.51 -1.68; O 1.77 0.31 0.43; O 0.48 -1.76 -0.53; O -0.82 1.59 0.65; O -1.87 -0.78 0.04; O -0.28 -0.81 1.98; Ge 0.56 -0.87 -3.13; Ge -1.94 -2.00 1.78; Ge -0.51 -3.22 -0.65; Ge -2.69 -1.38 -1.44; Ge 3.10 -0.24 1.48; O 2.24 -0.32 -2.68; Ge -1.91 2.39 1.76; Ge 0.88 -1.28 3.22"}}}, "+1": {"mean_from_its_crystal_eV": {"r²SCAN": -0.76, "r²SCAN+rVV10": -0.75, "PBEsol": -0.71}, "mean_from_the_free_atom_eV": {"r²SCAN": -8.69, "r²SCAN+rVV10": -9.1, "PBEsol": -9.86, "HSE06": -8.33, "DD-PBE0": -7.87}, "r²SCAN_lowest_sites": {"cell 1": {"from_its_crystal_eV": -0.57, "charge_correction_in_that_eV": 0.34, "film's_bonds_changed": {"broken": {"Ge–O": 3}, "made": {"Ge–O": 1}}, "neighbours_Å": "O 1.73, O 1.91, O 1.96, O 2.01, O 2.02", "guest's_Bader_charge_e": 2.77, "cell's_moment_μB": 1.0, "guest's_Hirshfeld_moment_μB": 0.74, "highest_filled_level": {"over_the_film's_valence_edge_eV": 2.57, "share_on_the_guest": 0.56}, "atoms_within_3.6_Å_of_the_guest_xyz": "O -1.43 0.06 -0.97; O 1.24 1.40 -0.35; O 1.06 -1.21 -1.13; O 0.02 -1.40 1.44; O -0.76 0.93 1.63; Ge -1.12 -0.64 3.04; Ge 0.66 -2.41 -2.32; Ge 1.62 2.51 -1.68; Ge -0.01 -3.19 1.41; O -1.18 -2.41 -2.25; Ge -0.79 2.55 2.36"}, "cell 2": {"from_its_crystal_eV": -0.96, "charge_correction_in_that_eV": 0.32, "film's_bonds_changed": {"broken": {"Ge–O": 5}, "made": {"Ge–O": 2}}, "neighbours_Å": "O 1.86, O 1.89, O 1.89, O 1.96, O 1.98, O 2.49", "guest's_Bader_charge_e": 2.85, "cell's_moment_μB": 1.0, "guest's_Hirshfeld_moment_μB": 0.72, "highest_filled_level": {"over_the_film's_valence_edge_eV": 3.04, "share_on_the_guest": 0.56}, "atoms_within_3.6_Å_of_the_guest_xyz": "O 0.44 -1.80 -0.19; O 0.14 0.44 -1.83; O -0.23 0.14 1.87; O -1.90 -0.37 -0.31; O 1.92 0.45 0.21; O -0.99 2.29 -0.06; Ge 0.58 -0.94 3.02; Ge -2.56 -1.01 -1.74; Ge 3.05 -0.28 1.31; Ge -0.57 -3.32 -0.29; Ge 0.92 1.44 -3.01"}}}, "+2": {"mean_from_its_crystal_eV": {"r²SCAN": -1.35, "r²SCAN+rVV10": -1.35, "PBEsol": -1.55}, "mean_from_the_free_atom_eV": {"r²SCAN": -9.27, "r²SCAN+rVV10": -9.7, "PBEsol": -10.69, "HSE06": -9.05, "DD-PBE0": -8.56}, "r²SCAN_lowest_sites": {"cell 1": {"from_its_crystal_eV": -0.92, "charge_correction_in_that_eV": 1.28, "film's_bonds_changed": {"broken": {"Ge–O": 4}, "made": {"Ge–O": 1}}, "neighbours_Å": "O 1.72, O 1.82, O 1.89, O 1.92, O 2.00", "guest's_Bader_charge_e": 3.1, "cell's_moment_μB": 0, "highest_filled_level": {"over_the_film's_valence_edge_eV": -0.69, "share_on_the_guest": 0.01}, "lowest_empty_level": {"over_the_film's_valence_edge_eV": 2.27, "share_on_the_guest": 0.54}, "atoms_within_3.6_Å_of_the_guest_xyz": "O -1.40 0.10 -1.00; O 1.15 1.34 -0.46; O 0.87 -1.34 -1.00; O -0.77 0.92 1.50; O -0.08 -1.42 1.41; Ge -1.22 -0.81 3.10; Ge 0.53 -2.48 -2.33; Ge 1.52 2.56 -1.78; Ge -0.12 -3.22 1.39; O 1.74 1.84 2.44; Ge -0.88 2.52 2.31; O -1.30 -2.42 -2.26"}, "cell 2": {"from_its_crystal_eV": -1.77, "charge_correction_in_that_eV": 1.25, "film's_bonds_changed": {"broken": {"Ge–O": 5}, "made": {"Ge–O": 2}}, "neighbours_Å": "O 1.78, O 1.87, O 1.88, O 1.89, O 1.89, O 2.55", "guest's_Bader_charge_e": 3.16, "cell's_moment_μB": 0, "lowest_empty_level": {"over_the_film's_valence_edge_eV": 2.59, "share_on_the_guest": 0.44}, "atoms_within_3.6_Å_of_the_guest_xyz": "O 0.36 -1.73 -0.17; O 0.21 0.51 -1.78; O -0.29 0.15 1.85; O 1.79 0.53 0.27; O -1.85 -0.21 -0.34; O -0.98 2.36 -0.02; Ge 0.55 -0.85 3.08; Ge -2.58 -0.89 -1.77; Ge 3.01 -0.11 1.40; Ge -0.66 -3.37 -0.44; Ge 0.94 1.56 -2.99; O -1.65 -2.44 -1.93; O 0.16 -2.47 2.58"}}}, "+3": {"mean_from_its_crystal_eV": {"r²SCAN": 0.21, "r²SCAN+rVV10": 0.16, "PBEsol": -0.07}, "mean_from_the_free_atom_eV": {"r²SCAN": -7.71, "r²SCAN+rVV10": -8.2, "PBEsol": -9.22, "HSE06": -7.86, "DD-PBE0": -7.78}, "r²SCAN_lowest_sites": {"cell 1": {"from_its_crystal_eV": 0.54, "charge_correction_in_that_eV": 2.29, "film's_bonds_changed": {"broken": {"Ge–O": 3}, "made": {"Ge–O": 3}}, "neighbours_Å": "O 1.80, O 1.81, O 1.87, O 1.96, O 2.24", "guest's_Bader_charge_e": 2.79, "cell's_moment_μB": 1.0, "guest's_Hirshfeld_moment_μB": 0.73, "highest_filled_level": {"over_the_film's_valence_edge_eV": 0.87, "share_on_the_guest": 0.56}, "lowest_empty_level": {"over_the_film's_valence_edge_eV": 2.21, "share_on_the_guest": 0.5}, "atoms_within_3.6_Å_of_the_guest_xyz": "O 0.98 0.04 -1.52; O 0.01 -1.29 1.27; O -1.70 -0.14 -0.77; O -0.74 1.64 0.77; O 1.74 1.14 0.81; Ge 0.73 2.52 1.41; Ge -2.76 1.99 0.33; Ge -2.73 -0.93 -2.00; Ge 1.75 0.74 -2.98; Ge 3.01 0.36 1.87; Ge 0.45 -2.85 2.10"}, "cell 2": {"from_its_crystal_eV": -0.11, "charge_correction_in_that_eV": 2.0, "film's_bonds_changed": {"broken": {"Ge–O": 4}, "made": {"Ge–O": 3}}, "neighbours_Å": "O 1.83, O 1.88, O 1.89, O 1.92, O 2.29, O 2.52", "guest's_Bader_charge_e": 2.81, "cell's_moment_μB": 1.0, "guest's_Hirshfeld_moment_μB": 0.73, "highest_filled_level": {"over_the_film's_valence_edge_eV": 1.07, "share_on_the_guest": 0.57}, "lowest_empty_level": {"over_the_film's_valence_edge_eV": 2.03, "share_on_the_guest": 0.51}, "atoms_within_3.6_Å_of_the_guest_xyz": "O 0.59 -0.49 1.67; O 1.46 0.99 -0.65; O -0.79 -0.70 -1.57; O -1.21 1.42 0.45; O 1.17 -1.89 -0.54; O -1.73 -1.55 0.98; Ge -0.15 -2.34 -1.70; Ge 0.01 0.21 3.18; Ge 3.22 0.82 -0.43; O 0.69 1.80 3.00; O -1.75 0.24 3.13"}}}}, "doubts": ["The cells are too small for a higher charge, which may be stabler."], "run_times": ["the guest's starting places, by geometry alone, 2 runs: 9 s each on 4 vCPUs (AMD EPYC 9755).", "relaxations with a learned potential, and not DFT, 16 runs (109 atoms): 6 to 32 s each on one shared H100.", "relaxations at each charge, in r²SCAN at the searches' cutoff, in our DFT code, 2 runs (109 atoms): 196 to 260 s each on one H100.", "single points in r²SCAN, then r²SCAN+rVV10, then PBEsol, with the search for lower states, in our DFT code, 10 runs (108 to 109 atoms): 54 to 478 s each on 8 vCPUs (AMD EPYC, AMD EPYC 9755).", "single points in HSE06, then DD-PBE0, with the search for lower states, in our DFT code, 2 runs (108 atoms): 15 s each on one H200.", "relaxations at each charge, in r²SCAN at the searches' cutoff, in our DFT code, 2 runs (109 atoms): 1,325 to 2,405 s each on 4 vCPUs (AMD EPYC 9755).", "single points in HSE06, then DD-PBE0, with the search for lower states, in our DFT code, 8 runs (109 atoms): 31 to 42 s each on one H100.", "relaxations of the film with the guest taken out, in r²SCAN at the searches' cutoff, in our DFT code, 2 runs (108 atoms): 1,097 to 1,418 s each on 4 vCPUs (AMD EPYC 9755).", "single points in r²SCAN, with the search for lower states, in our DFT code, 2 runs (108 atoms): 266 to 420 s each on 8 vCPUs (AMD EPYC 9755).", "the free atom in r²SCAN, in our DFT code (1 atoms): 44 s on 8 vCPUs (AMD EPYC).", "the free atom in r²SCAN+rVV10, in our DFT code (1 atoms): 45 s on 8 vCPUs (AMD EPYC).", "the free atom in PBEsol, in our DFT code (1 atoms): 18 s on 8 vCPUs (AMD EPYC).", "the free atom in HSE06, in our DFT code (1 atoms): 46 s on 8 vCPUs (AMD EPYC).", "the free atom in DD-PBE0, in our DFT code (1 atoms): 83 s on 8 vCPUs (AMD EPYC 9755).", "the guest's own crystal, relaxed in r²SCAN, in our DFT code (1 atoms): 10 s on 8 vCPUs (AMD EPYC).", "the guest's own crystal, relaxed in r²SCAN+rVV10, in our DFT code (1 atoms): 9 s on 8 vCPUs (AMD EPYC).", "the guest's own crystal, relaxed in PBEsol, in our DFT code (1 atoms): 8 s on 8 vCPUs (AMD EPYC)."]}